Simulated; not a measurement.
{"title": "NH₂(g) + H* → NH₃(g), at a surface Si atom at a step's edge on H-covered 4H-SiC(000-1) with bilayer steps", "sort": "abstraction by a radical", "process": "epitaxy on 4H-SiC from the vapour, or its doping, pretreatment or contamination", "equation": "NH₂(g) + H* → NH₃(g)", "surface": "H-covered 4H-SiC(000-1) with bilayer steps: the face that ends in C, with a strip of the top bilayer, four zigzag chains wide, that runs along ⟨11-20⟩ and repeats every eight. The slab is two atomic layers thinner between the strips. The site is at the edge that ends in atoms with one dangling bond each. At the other edge, a top atom of Si is bonded to the lower terrace, and one of C bears two H. The terraces are far narrower than an off-axis wafer's, and only one of the polytype's two sorts of bilayer is on top. Each dangling bond bears H. The site is a surface Si atom at a step's edge. In the equation, * marks a group on the surface.", "molecules": ["the amino radical"], "series": [{"series": "abstraction by a radical, as the face changes (reaction: NH₂(g) + H* → NH₃(g); crystal: 4H-SiC; cover of the other sites: H)", "what_changes": "the face", "here": "(000-1) with bilayer steps, at a surface Si atom at a step's edge"}, {"series": "abstraction by a radical, as the reaction changes (crystal: 4H-SiC; face: (000-1) with bilayer steps; cover of the other sites: H; at a surface Si atom at a step's edge)", "what_changes": "the reaction", "here": "NH₂(g) + H* → NH₃(g)"}], "method": {"slab": "The slab has 6 atomic layers, and was built at the bulk's r²SCAN+rVV10 lattice constants. Its lowest two layers are held, as is the underside's ending of H. The top's reconstruction and cover were chosen, and weren't tested against others. For this record DFT relaxed all but the 96 held atoms of the slab's 232 (Si₈₀C₈₀H₇₂), in a periodic cell of 12.30 by 21.30 Å at 90° (2.62 nm²) that is 22.5 Å high.", "dft": "Plane-wave PAW DFT in our DFT code, with a cutoff of 510 eV (around which the plane waves fade out), the single k-point (0.25, 0.25), Gaussian smearing of 0.02 eV and a dipole correction. Each gas is one molecule in a box, at the same cutoff. Structures were converged on r²SCAN+rVV10's own forces, to 0.03 eV/Å unless a doubt says otherwise, by our optimiser, in which a learned potential only chooses the next point. Each energy is then a single point with a search for lower electronic states, magnetic ones included. The values in HSE06-D3(BJ), rev-vdW-DF2, RPBE and ωB97M-V are such single points on r²SCAN+rVV10's structures, and not those methods' own minima or saddles. RPBE has no dispersion term, so can put a state that dispersion binds, as it does a large adsorbed molecule, far too high.", "search": "Paths were searched with the potential PET-MAD (PET-MAD-S 1.6, learned from r²SCAN without spin), with D3(BJ) added. From 1 choice of reacting atoms it relaxed 119 poses with the bonds half made, tried to climb from 17 of them to saddles, and drove the bonds from 10 other starts, and found 8 paths, repeats included. 2 of the lowest paths were then tried in DFT. The record gives one that runs downhill from the gas if there is one, and otherwise the lowest, preferring those without side reactions. A lower path, or another reaction altogether, may exist. Any barrier between the gas and the path's start wasn't searched for in DFT.", "clusters": "A value “on a cluster” is the slab's in ωB97M-V, plus the named method's less ωB97M-V's on C3H12NSi, which is cut from each structure around the reacting atoms, with H on its 7 cut bonds. A gas is its own cluster. Those runs are our DFT code's, all-electron and scalar-relativistic, with the functionals in x2c-TZVPPall with added diffuse functions, and with no counterpoise correction. CCSD(T) is on restricted Hartree–Fock orbitals, with a frozen core and frozen natural orbitals, in x2c-TZVPPall, and MP2 adds the step to x2c-QZVPPall with diffuse functions, without extrapolating. Whatever the cluster leaves out, such as most of a molecule's binding by dispersion, stays the hybrid's. As a test of the cut, the change from r²SCAN+rVV10 to ωB97M-V in the reaction energy differs by 0.04 eV between cluster and slab, or 4% of that value.", "zero_point_terms": "They are harmonic, from the vibrations of 10 atoms at and around the reacting bonds, with all the others held. Each is for r²SCAN+rVV10's own states, and needn't suit a method whose value is between others.", "warnings": "The optimiser's points go through the program's interface for dynamics, which can warn of a trajectory's energy whenever the search jumps to an unrelated structure. A real change of electronic state at a given structure shows against its single point, and is then listed as a doubt."}, "known_errors": ["This sort of step missed our check against measurements. Against 3 measured activation energies for an H atom to take hydrogen from silicon or diamond, with zero-point terms added and the lowest of our mechanisms for each, r²SCAN+rVV10 was off by 0.15 eV on average (131% of their mean size), and too low in each. Most of that error is diamond's, as silicon has almost no barrier.", "In 94 random steps of this kind, a second search with two to four times the tries found a path more than 0.1 eV lower, or one with no barrier, in 6, where barriers averaged 1.0 eV. Six slower ones hadn't ended, and neither search can find a mechanism that wasn't among its routes.", "On our structures, mostly of non-metals, VASP's single points repeated 133 of r²SCAN+rVV10's barriers to 0.008 eV on average (1% of their mean size), and 159 reaction energies to 0.012 eV (1%). A finer k-mesh moved such values by under 0.01 eV on average (under 1%), and by 0.17 eV at most.", "Energies are electronic ones, extrapolated to no smearing, with no zero-point, thermal or entropy terms and no spin–orbit coupling. They hold for this slab and coverage, and the slab's size wasn't varied for this case."], "reacting_bonds": {"site_and_mechanism": "the radical bonds to the H atom", "bonds_to_form": ["N233–H231"], "bonds_to_break": ["Si19–H231"]}, "outcome": "No barrier was found along this path. DFT followed it downhill to the reacted state. It starts 0.22 eV below the reactants apart, with the gas's nearest atom 2.2 Å from one of the surface's. That took a rough scan of the bonds' lengths out of a shallow minimum, which rose by no more than 0.01 eV. The path's largest rise is from the path's end to the products apart.", "values": [{"quantity": "barrier from the path's start to its end", "definition": "No saddle was found, in r²SCAN+rVV10. The other methods didn't test that.", "eV": {"r²SCAN+rVV10": 0.0}}, {"quantity": "largest rise", "definition": "Each method's own largest rise from one state to a later one, between the reactants and the products, among the states that it calculated. In r²SCAN+rVV10 it's from the path's end to the products apart.", "eV": {"r²SCAN+rVV10": 0.24, "CCSD(T) on a cluster": 0.24, "HSE06-D3(BJ)": 0.27, "rev-vdW-DF2": 0.24, "RPBE": 0.0, "ωB97M-V": 0.24}, "agreement": "The slab's 4 methods with dispersion span 0.03 eV, or 13% of r²SCAN+rVV10's value.", "zero_point_term_to_add_eV": {"r²SCAN+rVV10": -0.04}}, {"quantity": "adsorption energy", "definition": "The energy of the path's start less that of the reactants apart. It's negative where the gas binds, before it reacts. Only places near the reacting sites were searched.", "eV": {"r²SCAN+rVV10": -0.22, "CCSD(T) on a cluster": -0.17, "HSE06-D3(BJ)": -0.22, "rev-vdW-DF2": -0.27, "RPBE": -0.01, "ωB97M-V": -0.19}, "agreement": "The slab's 4 methods with dispersion agree on the sign, and span 0.08 eV, or 36% of r²SCAN+rVV10's value.", "zero_point_term_to_add_eV": {"r²SCAN+rVV10": 0.05}}, {"quantity": "reaction energy", "definition": "The energy of the products apart less that of the reactants apart. It's negative where the step releases energy. The surface after was relaxed from this path's end, and may not be in its lowest form.", "eV": {"r²SCAN+rVV10": -0.92, "CCSD(T) on a cluster": -0.84, "HSE06-D3(BJ)": -0.93, "rev-vdW-DF2": -1.06, "RPBE": -1.08, "ωB97M-V": -0.82}, "agreement": "The slab's 4 methods with dispersion agree on the sign, and span 0.24 eV, or 26% of r²SCAN+rVV10's value. RPBE, without dispersion, has the same sign as r²SCAN+rVV10.", "zero_point_term_to_add_eV": {"r²SCAN+rVV10": 0.17}}, {"quantity": "reaction energy before anything leaves", "definition": "The energy of the path's end less that of the reactants apart.", "eV": {"r²SCAN+rVV10": -1.16, "CCSD(T) on a cluster": -1.08, "HSE06-D3(BJ)": -1.2, "rev-vdW-DF2": -1.3, "RPBE": -1.08, "ωB97M-V": -1.05}, "agreement": "The slab's 4 methods with dispersion agree on the sign, and span 0.25 eV, or 22% of r²SCAN+rVV10's value. RPBE, without dispersion, has the same sign as r²SCAN+rVV10.", "zero_point_term_to_add_eV": {"r²SCAN+rVV10": 0.21}}, {"quantity": "desorption energy of what leaves", "definition": "The energy of the products apart less that of the path's end. It includes the surface's relaxation afterwards, and no barrier to it was searched for.", "eV": {"r²SCAN+rVV10": 0.24, "CCSD(T) on a cluster": 0.24, "HSE06-D3(BJ)": 0.27, "rev-vdW-DF2": 0.24, "RPBE": 0.0, "ωB97M-V": 0.24}, "agreement": "The slab's 4 methods with dispersion agree on the sign, and span 0.03 eV, or 13% of r²SCAN+rVV10's value.", "zero_point_term_to_add_eV": {"r²SCAN+rVV10": -0.04}}], "states": {"about": "All of these are r²SCAN+rVV10's, unless a key names another method. An atom's number is its place in the cell, and a bonded neighbour is any atom within about 1.3 times the sum of the covalent radii, which at a saddle can be a mere contact. Energies count from the surface before the step, with any arriving gas far away. Stiff vibrations are the harmonic ones above 1300 cm⁻¹, of the atoms around the reacting bonds alone. Atoms' moments are Hirshfeld's. A slab's gap and edges are those of the whole thin slab at its k-points, surface states and underside included, so they aren't the material's own. Those points omit Γ, so they can overstate even the slab's gap, and serve only to compare states. Where a molecule has no bound empty level, its LUMO is a state of its box. The dipole is the whole cell's, and is positive where its positive end is on top.", "in_order": [{"state": "the surface before the step", "is": "a minimum", "lengths_Å": {"Si19–H231": 1.5}, "stiff_vibrations_per_cm": [2134, 3007, 3008], "bonded_neighbours_Å": {"Si19": "H231 1.50, C3 1.87, C2 1.87, C47 1.88", "H231": "Si19 1.50"}, "bader_charges_e": {"Si19": 2.88, "H231": -0.71}, "gap_eV": {"r²SCAN+rVV10": 3.29, "HSE06-D3(BJ)": 3.9}, "band_edges_from_the_vacuum_eV": {"r²SCAN+rVV10": {"highest_filled": -4.54, "lowest_empty": -1.25}, "HSE06-D3(BJ)": {"highest_filled": -4.94, "lowest_empty": -1.04}}, "dipole_e_Å": 2.49}, {"state": "the arriving gas", "is": "a molecule of NH₂", "stiff_vibrations_per_cm": [1534, 3362, 3455], "bonded_neighbours_Å": {"N233": "H235 1.03, H234 1.03"}, "bader_charges_e": {"N233": -0.67}, "moments_muB": {"molecule": 1.0, "N233": 0.9}, "homo_lumo_gap_eV": {"r²SCAN+rVV10": 3.94, "HSE06-D3(BJ)": 5.17}}, {"state": "the path's start", "is": "a minimum", "energy_eV": -0.22, "lengths_Å": {"N233–H231": 2.19, "Si19–H231": 1.51}, "stiff_vibrations_per_cm": [1531, 2015, 3006, 3006, 3362, 3451], "bonded_neighbours_Å": {"Si19": "H231 1.51, C3 1.87, C2 1.87, C47 1.87", "H231": "Si19 1.51", "N233": "H235 1.03, H234 1.03"}, "bader_charges_e": {"Si19": 2.87, "H231": -0.67, "N233": -0.72, "sum over the atoms from the gas": -0.05}, "moments_muB": {"cell": 1.0, "N233": 0.82}, "gap_eV": {"r²SCAN+rVV10": 1.34, "HSE06-D3(BJ)": 2.09}, "dipole_e_Å": 2.64}, {"state": "the path's end", "is": "a minimum", "energy_eV": -1.16, "lengths_Å": {"N233–H231": 1.02, "Si19–H231": 2.82}, "stiff_vibrations_per_cm": [1657, 1667, 3015, 3015, 3358, 3512, 3569], "bonded_neighbours_Å": {"Si19": "C3 1.87, C2 1.87, C47 1.88", "H231": "N233 1.02", "N233": "H235 1.01, H234 1.01, H231 1.02"}, "bader_charges_e": {"Si19": 2.16, "H231": 0.35, "N233": -1.07}, "moments_muB": {"cell": 1.0, "Si19": 0.52}, "gap_eV": {"r²SCAN+rVV10": 1.81, "HSE06-D3(BJ)": 2.23}, "dipole_e_Å": 2.62}, {"state": "the surface after the step", "is": "a minimum", "stiff_vibrations_per_cm": [3015, 3016], "bonded_neighbours_Å": {"Si19": "C3 1.87, C2 1.87, C47 1.88"}, "bader_charges_e": {"Si19": 2.14}, "moments_muB": {"cell": 1.0, "Si19": 0.58}, "gap_eV": {"r²SCAN+rVV10": 1.86, "HSE06-D3(BJ)": 2.3}, "band_edges_from_the_vacuum_eV": {"r²SCAN+rVV10": {"highest_filled": -3.76, "lowest_empty": -1.9}, "HSE06-D3(BJ)": {"highest_filled": -4.05, "lowest_empty": -1.76}}, "dipole_e_Å": 2.48}, {"state": "the leaving gas", "is": "a molecule of NH₃", "lengths_Å": {"N233–H231": 1.01}, "stiff_vibrations_per_cm": [1669, 1670, 3470, 3593, 3594], "bonded_neighbours_Å": {"H231": "N233 1.01", "N233": "H234 1.01, H231 1.01, H235 1.01"}, "bader_charges_e": {"H231": 0.35, "N233": -1.05}, "homo_lumo_gap_eV": {"r²SCAN+rVV10": 6.23, "HSE06-D3(BJ)": 6.76}}]}, "structures": {"about": "Positions in Å of the reacting groups and the atoms that hold them, with the vacuum along +z. The slab is periodic in its plane, so two bonded atoms may be printed a cell apart. The minima and saddles are r²SCAN+rVV10's.", "the path's start": "C2 4.61 9.73 13.12; C3 7.69 9.73 13.12; Si19 6.15 8.88 12.50; C47 6.15 8.88 10.63; H231 6.15 7.46 13.02; N233 6.11 5.44 13.86; H234 5.25 5.79 14.31; H235 6.85 5.82 14.46", "the path's end": "C2 4.61 9.73 13.13; C3 7.69 9.73 13.13; Si19 6.15 8.88 12.50; C47 6.15 8.88 10.62; H231 6.14 6.26 13.52; N233 6.13 5.32 13.94; H234 5.29 5.29 14.51; H235 6.91 5.30 14.58"}, "run_times": ["relaxations with the learned potential PET-MAD and D3(BJ) (232 atoms): 38 s on 8 vCPUs (Intel Xeon).", "search for the step's paths with the learned potential PET-MAD and D3(BJ) (235 atoms): 5,978 s on 16 vCPUs (AMD EPYC).", "r²SCAN+rVV10 relaxation in our DFT code, with the learned potential PET-MAD choosing the steps, 3 runs (231 to 235 atoms): 75 to 778 s each on 16 vCPUs (AMD EPYC, Intel Xeon).", "r²SCAN+rVV10 single point in our DFT code, with a search for lower electronic states, 5 runs (231 to 235 atoms): 144 to 525 s each on 16 vCPUs (AMD EPYC).", "r²SCAN+rVV10 relaxation of a molecule in our DFT code, with the learned potential PET-MAD choosing the steps, 2 runs (3 to 4 atoms): 18 to 79 s each on 8 vCPUs (AMD EPYC, Intel Xeon).", "r²SCAN+rVV10 single point of a molecule in our DFT code, with a search for lower electronic states, 2 runs (3 to 4 atoms): 14 to 37 s each on 8 vCPUs (AMD EPYC, Intel Xeon).", "r²SCAN+rVV10 search for saddles and their ends in our DFT code, with the learned potential PET-MAD choosing the steps (235 atoms): 10,127 s on 16 vCPUs (AMD EPYC).", "rev-vdW-DF2 single point of a molecule in our DFT code, with a search for lower electronic states, 2 runs (3 to 4 atoms): 10 to 15 s each on 8 vCPUs (AMD EPYC).", "RPBE single point of a molecule in our DFT code, with a search for lower electronic states, 2 runs (3 to 4 atoms): 9 to 31 s each on 8 vCPUs (Intel Xeon).", "HSE06-D3(BJ) single point of a molecule in our DFT code, with a search for lower electronic states, 2 runs (3 to 4 atoms): 11 to 20 s each on 8 vCPUs (AMD EPYC, Intel Xeon).", "ωB97M-V single point of a molecule in our DFT code, with a search for lower electronic states, 2 runs (3 to 4 atoms): 29 to 83 s each on 8 vCPUs (AMD EPYC, Intel Xeon).", "rev-vdW-DF2 single point in our DFT code, with a search for lower electronic states (232 atoms): 79 s on 16 vCPUs (AMD EPYC).", "RPBE single point in our DFT code, with a search for lower electronic states (232 atoms): 70 s on 16 vCPUs (AMD EPYC).", "HSE06-D3(BJ) single point in our DFT code, with a search for lower electronic states (232 atoms): 25 s on one H200.", "ωB97M-V single point in our DFT code, with a search for lower electronic states (232 atoms): 76 s on one H200.", "rev-vdW-DF2 single points on 3 structures in our DFT code, with a search for lower electronic states (235 atoms): 577 s on 16 vCPUs (AMD EPYC).", "RPBE single points on 3 structures in our DFT code, with a search for lower electronic states (235 atoms): 500 s on 16 vCPUs (AMD EPYC).", "HSE06-D3(BJ) single points on 3 structures in our DFT code, with a search for lower electronic states (235 atoms): 67 s on one H200.", "ωB97M-V single points on 3 structures in our DFT code, with a search for lower electronic states (235 atoms): 259 s on one H200.", "r²SCAN+rVV10 force constants by finite differences in our DFT code, 4 runs (231 to 235 atoms): 612 to 2,121 s each on 16 vCPUs (AMD EPYC).", "r²SCAN+rVV10 force constants by finite differences in our DFT code, 2 runs (3 to 4 atoms): 38 to 87 s each on 8 vCPUs (AMD EPYC).", "single points of a molecule or a capped cluster in HSE06-D3(BJ), ωB97M-V, r²SCAN+rVV10, in a triple-zeta basis, in our DFT code, 6 runs (3 to 17 atoms): 5 to 29 s each on 8 vCPUs (AMD EPYC).", "CCSD(T) of a molecule or a capped cluster in a triple-zeta basis, with MP2 in a quadruple-zeta one, in our DFT code, 6 runs (3 to 17 atoms): 3 to 182 s each on 8 vCPUs (AMD EPYC)."]}